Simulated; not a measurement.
{"title": "HF splitting its H–F bond over In and PH, with a second HF as the proton's relay, on InP(100)-(2×2), ending in P dimers with one H each", "sort": "an etchant's dissociation", "process": "chemical etching, by neutral molecules or atoms in a vacuum, with no ions, light or solvent", "equation": "*In + *PH + HF(g) + HF(g) → *In–F + *PH–H + HF(g)", "notation": "A star marks an atom that is bound to the rest of the solid, a dot a dangling bond, and (g) one molecule or atom in the gas.", "surface": "InP(100)-(2×2), ending in P dimers with one H each.", "molecules": ["HF, hydrogen fluoride"], "series": [{"series": "A molecule parts over two of the surface's atoms (the etchant: HF; the surface: InP(100)-(2×2), ending in P dimers with one H each; the atoms to which its halves are drawn: In and PH)", "what_changes": "the proton's relay", "here": "HF"}], "method": {"slab": "The slab was cut from the bulk crystal, with 9 atomic layers and a back of P dimers with one H each, which fills its bands. The lowest 4 layers and their H are held. For this record DFT relaxed all but the 36 held atoms of the slab's 80 (In₃₂P₄₀H₈), in a periodic cell of 11.77 by 11.77 Å at 90° (1.39 nm²) that is 27.5 Å high.", "dft": "Plane-wave PAW DFT, with a cutoff of 570 eV (around which the plane waves fade out), a 2×2 mesh of k-points shifted from Γ by 0.5 and 0.5 of a step, Gaussian smearing of 0.01 eV and a dipole correction. Each gas is one molecule in a box, at the same cutoff. Structures were converged on r²SCAN+rVV10's own forces, to 0.03 eV/Å unless a doubt says otherwise, by our optimiser, in which a learned potential only chooses the next point. Each energy is then a single point with a search for lower electronic states, magnetic ones included. The values in HSE06-D3(BJ), rev-vdW-DF2, RPBE and ωB97M-V are such single points on r²SCAN+rVV10's structures, and not those methods' own minima or saddles. RPBE has no dispersion term, so can put a state that dispersion binds, as it does a large adsorbed molecule, far too high.", "search": "Paths were searched with the potential PET-MAD (PET-MAD-S 1.6, learned from r²SCAN without spin), with D3(BJ) added. From 2 choices of reacting atoms it relaxed 191 poses with the bonds half made, tried to climb from 23 of them to saddles, and drove the bonds from 16 other starts, and found 23 paths, repeats included. The choices were of these sorts: over two bonded atoms; over two atoms that aren't bonded. 4 of the lowest paths were then tried in DFT. The record gives one that runs downhill from the gas if there is one, and otherwise the lowest, preferring those without side reactions. Each saddle has a negative curvature in DFT, and was followed down on both sides. A lower path, or another reaction altogether, may exist. Any barrier between the gas and the path's start wasn't searched for in DFT. Beside those counts, a second search from 30 new starts, with another learned potential, offered DFT one further path. The lowest product was also sought by a second search, from new starts.", "zero_point_terms": "They are harmonic, from the vibrations of 12 atoms at and around the reacting bonds, with all the others held.", "warnings": "The optimiser's points go through the program's interface for dynamics, which can warn of a trajectory's energy whenever the search jumps to an unrelated structure. A real change of electronic state at a given structure shows against its single point, and is then listed as a doubt."}, "known_errors": ["This sort of step hasn't been checked against measurements. Where 17 saddles from the same search were set against experiments, mostly for small molecules on silicon and metals, r²SCAN+rVV10's energy from the gas was off by 0.38 eV on average (70% of their mean size), and too low in 16.", "In a random 44 steps with a whole barrier, a harder search from another seed moved that by a mean 0.04 eV (3%), and lowered no highest saddle by over 0.05 eV, but in two it found only a barrier 0.3 or 0.5 eV (5 or 48%) higher. Of 11 with no barrier, it gave a saddle in one. ", "Energies are electronic ones, extrapolated to no smearing, with no zero-point, thermal or entropy terms and no spin–orbit coupling. They hold for this slab and coverage, and the slab's size wasn't varied for this case."], "reacting_bonds": {"mechanism_searched": "The molecule's F goes to In. Its H goes to PH. The proton goes by way of a second HF, which takes it and gives up one of its own.", "site_and_mechanism": "over two bonded atoms", "bonds_to_form": ["In57–F81", "F83–H82", "P69–H84"], "bonds_to_break": ["F81–H82", "F83–H84"]}, "outcome": "Three saddles were found on the path. On its path the second molecule reacts by itself, and relays no proton, and the first only takes its place afterwards.", "values": [{"quantity": "barrier", "definition": "The energy of saddle 1 less that of the path's start. It's the path's largest rise from a minimum to a later saddle.", "eV": {"r²SCAN+rVV10": 0.76, "HSE06-D3(BJ)": 0.92, "rev-vdW-DF2": 0.74, "RPBE": 0.88, "ωB97M-V": 0.85}, "agreement": "The slab's 4 methods with dispersion span 0.18 eV, or 24% of r²SCAN+rVV10's value.", "zero_point_term_to_add_eV": {"r²SCAN+rVV10": -0.08}}, {"quantity": "saddle's energy from the gas", "definition": "The energy of saddle 1 less that of the reactants apart. It's negative where the saddle lies below the gas's level.", "eV": {"r²SCAN+rVV10": -0.29, "HSE06-D3(BJ)": -0.03, "rev-vdW-DF2": -0.18, "RPBE": 0.35, "ωB97M-V": -0.06}, "agreement": "The slab's 4 methods with dispersion agree on the sign, and span 0.26 eV, or 90% of r²SCAN+rVV10's value. RPBE, without dispersion, has the opposite sign to r²SCAN+rVV10.", "zero_point_term_to_add_eV": {"r²SCAN+rVV10": 0.04}}, {"quantity": "reverse barrier", "definition": "The energy of saddle 1 less that of intermediate 4. It's the largest such rise on the way back from the path's end. Each method takes its own largest such value, among the sound states that it calculated, so in rev-vdW-DF2 and ωB97M-V it's from intermediate 1 to saddle 1.", "eV": {"r²SCAN+rVV10": 0.94, "HSE06-D3(BJ)": 0.85, "rev-vdW-DF2": 0.86, "RPBE": 0.81, "ωB97M-V": 1.02}, "agreement": "The slab's 4 methods with dispersion span 0.17 eV, or 18% of r²SCAN+rVV10's value.", "zero_point_term_to_add_eV": {"r²SCAN+rVV10": -0.02}}, {"quantity": "adsorption energy", "definition": "The energy of the path's start less that of the reactants apart. It's negative where the gas binds, before it reacts. Only places near the reacting sites were searched.", "eV": {"HSE06-D3(BJ)": -0.95, "rev-vdW-DF2": -0.93, "RPBE": -0.53, "ωB97M-V": -0.91}, "zero_point_term_to_add_eV": {"r²SCAN+rVV10": 0.12}}, {"quantity": "reaction energy", "definition": "The energy of the products apart less that of the reactants apart. It's negative where the step releases energy. The surface after was relaxed from this path's end, and may not be in its lowest form.", "eV": {"r²SCAN+rVV10": -0.66, "HSE06-D3(BJ)": -0.35, "rev-vdW-DF2": -0.52, "RPBE": -0.26, "ωB97M-V": -0.58}, "agreement": "The slab's 4 methods with dispersion agree on the sign, and span 0.31 eV, or 47% of r²SCAN+rVV10's value. RPBE, without dispersion, has the same sign as r²SCAN+rVV10.", "zero_point_term_to_add_eV": {"r²SCAN+rVV10": 0.01}}, {"quantity": "reaction energy before anything leaves", "definition": "The energy of the path's end less that of the reactants apart.", "eV": {"r²SCAN+rVV10": -1.21, "HSE06-D3(BJ)": -0.83, "rev-vdW-DF2": -1.01, "RPBE": -0.45, "ωB97M-V": -1.06}, "agreement": "The slab's 4 methods with dispersion agree on the sign, and span 0.38 eV, or 31% of r²SCAN+rVV10's value. RPBE, without dispersion, has the same sign as r²SCAN+rVV10.", "zero_point_term_to_add_eV": {"r²SCAN+rVV10": 0.09}}, {"quantity": "desorption energy of what leaves", "definition": "The energy of the products apart less that of the path's end. It includes the surface's relaxation afterwards, and no barrier to it was searched for.", "eV": {"r²SCAN+rVV10": 0.55, "HSE06-D3(BJ)": 0.48, "rev-vdW-DF2": 0.49, "RPBE": 0.19, "ωB97M-V": 0.48}, "agreement": "The slab's 4 methods with dispersion agree on the sign, and span 0.07 eV, or 13% of r²SCAN+rVV10's value. RPBE, without dispersion, has the same sign as r²SCAN+rVV10.", "zero_point_term_to_add_eV": {"r²SCAN+rVV10": -0.08}}], "rate_constants": {"about": "log₁₀ of rates in s⁻¹ over one saddle at one site, by harmonic transition-state theory. Each takes its method's energies, and r²SCAN+rVV10's quantum vibrations of the atoms that the zero-point terms cover, with those under 50 cm⁻¹ raised to that. The spread is that of the methods with dispersion. It isn't the whole error, since tunnelling, other paths, anharmonic motion and the other atoms' entropy are left out. None is given where a barrier is too low for the theory, or from a molecule that the method binds by under 3kT. They haven't been checked against measurements, and aren't rates of growth or etching.", "tables": [{"of": "From the path's start over saddle 1. The molecule can desorb instead, so this doesn't rank gases by how readily they react.", "rates": [{"celsius": 25, "log10_per_second": {"r²SCAN+rVV10": 0.8, "HSE06-D3(BJ)": -2.0, "rev-vdW-DF2": 1.0, "RPBE": -1.2, "ωB97M-V": -0.7}, "spread_in_decades": 3.0}, {"celsius": 250, "log10_per_second": {"r²SCAN+rVV10": 5.8, "HSE06-D3(BJ)": 4.2, "rev-vdW-DF2": 5.9, "RPBE": 4.6, "ωB97M-V": 4.9}, "spread_in_decades": 1.7}, {"celsius": 600, "log10_per_second": {"r²SCAN+rVV10": 8.5, "HSE06-D3(BJ)": 7.5, "rev-vdW-DF2": 8.5, "RPBE": 7.8, "ωB97M-V": 7.9}, "spread_in_decades": 1.0}]}, {"of": "Backwards from intermediate 4 over saddle 1. The molecule can desorb instead, so this doesn't rank gases by how readily they react.", "rates": [{"celsius": 25, "log10_per_second": {"r²SCAN+rVV10": -3.0, "HSE06-D3(BJ)": -1.4, "rev-vdW-DF2": -1.3, "RPBE": -0.7, "ωB97M-V": -4.1}, "spread_in_decades": 2.8}, {"celsius": 250, "log10_per_second": {"r²SCAN+rVV10": 3.8, "HSE06-D3(BJ)": 4.8, "rev-vdW-DF2": 4.8, "RPBE": 5.2, "ωB97M-V": 3.3}, "spread_in_decades": 1.5}, {"celsius": 600, "log10_per_second": {"r²SCAN+rVV10": 7.6, "HSE06-D3(BJ)": 8.1, "rev-vdW-DF2": 8.1, "RPBE": null, "ωB97M-V": 7.2}, "spread_in_decades": 0.9}]}]}, "notes": ["Where two minima follow each other on the path, the saddle between them wasn't located. They can differ in conformation or in bonding.", "A separate search over sites and conformers found no product of this equation alone that lies more than 0.05 eV below this path's."], "states": {"about": "All of these are r²SCAN+rVV10's, unless a key names another method. An atom's number is its place in the cell, and a bonded neighbour is any atom within about 1.3 times the sum of the covalent radii, which at a saddle can be a mere contact. Energies count from the surface before the step, with any arriving gas far away. An imaginary wavenumber is from DFT's curvature along a direction that the optimiser's model gave, so its size is a lower limit. Stiff vibrations are the harmonic ones above 1300 cm⁻¹, of the atoms around the reacting bonds alone. Bader's charges are left out where their basins were doubtful, and on a slab with covalent bonds between like atoms, where their signs can mislead. Löwdin's are on another scale, and are too positive by the electrons that their orbitals miss, as their mean shows. A slab's gap and edges are those of the whole thin slab at its k-points, surface states and underside included, so they aren't the material's own. Those points omit Γ, so they can overstate even the slab's gap, and serve only to compare states. Where a molecule has no bound empty level, its LUMO is a state of its box. The dipole is the whole cell's, and is positive where its positive end is on top.", "in_order": [{"state": "the surface before the step", "is": "a minimum", "stiff_vibrations_per_cm": [2394], "bonded_neighbours_Å": {"In57": "P54 2.54, P70 2.57, P49 2.61, P69 2.64", "P69": "H79 1.42, P66 2.24, In64 2.64, In57 2.64"}, "loewdin_charges_e": {"In57": 0.3, "P69": 0.06, "mean of all atoms": 0.03}, "gap_eV": {"r²SCAN+rVV10": 1.31, "HSE06-D3(BJ)": 1.73}, "band_edges_from_the_vacuum_eV": {"r²SCAN+rVV10": {"highest_filled": -5.02, "lowest_empty": -3.7}, "HSE06-D3(BJ)": {"highest_filled": -5.25, "lowest_empty": -3.52}}, "dipole_e_Å": 0.02}, {"state": "the first arriving gas", "is": "a molecule of HF", "lengths_Å": {"F81–H82": 0.92}, "stiff_vibrations_per_cm": [4095], "bonded_neighbours_Å": {"F81": "H82 0.92", "H82": "F81 0.92"}, "loewdin_charges_e": {"F81": -0.46, "H82": 0.53, "mean of all atoms": 0.04}, "homo_lumo_gap_eV": {"r²SCAN+rVV10": 9.73, "HSE06-D3(BJ)": 10.74}}, {"state": "the second arriving gas", "is": "a molecule of HF", "lengths_Å": {"F83–H84": 0.92}, "stiff_vibrations_per_cm": [4095], "bonded_neighbours_Å": {"F83": "H84 0.92", "H84": "F83 0.92"}, "loewdin_charges_e": {"F83": -0.46, "H84": 0.53, "mean of all atoms": 0.04}, "homo_lumo_gap_eV": {"r²SCAN+rVV10": 9.73, "HSE06-D3(BJ)": 10.74}}, {"state": "the path's start", "is": "a minimum", "lengths_Å": {"In57–F81": 3.05, "F83–H82": 1.55, "P69–H84": 4.29, "F81–H82": 0.96, "F83–H84": 0.99}, "stiff_vibrations_per_cm": [2398, 2751, 3386], "bonded_neighbours_Å": {"In57": "P54 2.55, P70 2.57, P49 2.58, P69 2.62", "P69": "H79 1.42, P66 2.24, In57 2.62, In64 2.64", "F81": "H82 0.96", "H82": "F81 0.96", "F83": "H84 0.99", "H84": "F83 0.99"}, "loewdin_charges_e": {"In57": 0.33, "P69": 0.07, "F81": -0.47, "H82": 0.48, "F83": -0.44, "H84": 0.4, "mean of all atoms": 0.03}, "gap_eV": {"r²SCAN+rVV10": 1.33, "HSE06-D3(BJ)": 1.74}, "dipole_e_Å": -0.1}, {"state": "saddle 1", "is": "a saddle", "energy_eV": -0.29, "lengths_Å": {"In57–F81": 3.32, "F83–H82": 1.65, "P69–H84": 1.81, "F81–H82": 0.94, "F83–H84": 1.07}, "angles_deg": {"H82–F81–In57": 60, "F81–H82–F83": 159, "H84–F83–H82": 144, "F83–H84–P69": 161}, "imaginary_wavenumber_per_cm": 131, "stiff_vibrations_per_cm": [1450, 2383, 3628], "bonded_neighbours_Å": {"In57": "P70 2.53, P54 2.53, P49 2.54, F83 2.57", "P69": "H79 1.42, H84 1.81, P66 2.22, In64 2.65", "F81": "H82 0.94", "H82": "F81 0.94", "F83": "H84 1.07, In57 2.57", "H84": "F83 1.07, P69 1.81"}, "loewdin_charges_e": {"In57": 0.45, "P69": -0.03, "F81": -0.46, "H82": 0.49, "F83": -0.46, "H84": 0.32, "mean of all atoms": 0.03}, "gap_eV": {"r²SCAN+rVV10": 1.33, "HSE06-D3(BJ)": 1.74}, "dipole_e_Å": -0.1, "other_bonds_since_the_reactants": "In57–P69 parted"}, {"state": "intermediate 1", "is": "a minimum", "energy_eV": -1.23, "lengths_Å": {"In57–F81": 3.51, "F83–H82": 1.5, "P69–H84": 1.42, "F81–H82": 0.96, "F83–H84": 2.83}, "stiff_vibrations_per_cm": [2380, 2395, 3252], "bonded_neighbours_Å": {"In57": "F83 2.21, P54 2.51, P49 2.54, P70 2.56", "P69": "H79 1.42, H84 1.42, P66 2.21, In64 2.95", "F81": "H82 0.96", "H82": "F81 0.96", "F83": "In57 2.21, In64 2.37", "H84": "P69 1.42"}, "loewdin_charges_e": {"In57": 0.52, "P69": 0.25, "F81": -0.47, "H82": 0.46, "F83": -0.51, "H84": 0.05, "mean of all atoms": 0.03}, "gap_eV": {"r²SCAN+rVV10": 1.34, "HSE06-D3(BJ)": 1.76}, "dipole_e_Å": -0.02, "other_bonds_since_the_reactants": "In57–F83 and In64–F83 formed, and In57–P69 parted"}, {"state": "intermediate 2", "is": "a minimum", "energy_eV": -1.2, "lengths_Å": {"In57–F81": 3.55, "F83–H82": 1.5, "P69–H84": 1.42, "F81–H82": 0.96, "F83–H84": 4.29}, "other_bonds_since_the_reactants": "In57–F83 and In64–F83 formed, and In57–P69 and In64–P69 parted"}, {"state": "saddle 2", "is": "a saddle", "energy_eV": -1.11, "lengths_Å": {"In57–F81": 2.36, "F83–H82": 1.32, "P69–H84": 1.42, "F81–H82": 1.01, "F83–H84": 4.38}, "angles_deg": {"H82–F81–In57": 88, "F81–H82–F83": 159, "H84–F83–H82": 78, "F83–H84–P69": 20}, "imaginary_wavenumber_per_cm": 31, "stiff_vibrations_per_cm": [2353, 2362, 2452], "bonded_neighbours_Å": {"In57": "F81 2.36, P70 2.54, P54 2.56, P49 2.57", "P69": "H79 1.42, H84 1.42, P66 2.23", "F81": "H82 1.01, In57 2.36", "H82": "F81 1.01", "F83": "In64 2.13", "H84": "P69 1.42"}, "loewdin_charges_e": {"In57": 0.55, "P69": 0.12, "F81": -0.45, "H82": 0.46, "F83": -0.52, "H84": 0.04, "mean of all atoms": 0.03}, "gap_eV": {"r²SCAN+rVV10": 1.34, "HSE06-D3(BJ)": 1.75}, "dipole_e_Å": -0.07, "other_bonds_since_the_reactants": "In64–F83 formed, and In57–P69 and In64–P69 parted"}, {"state": "intermediate 3", "is": "a minimum", "energy_eV": -1.16, "lengths_Å": {"In57–F81": 2.18, "F83–H82": 1.16, "P69–H84": 1.42, "F81–H82": 1.1, "F83–H84": 4.36}, "other_bonds_since_the_reactants": "In64–F83 formed, and In57–P69 and In64–P69 parted"}, {"state": "intermediate 4", "is": "a minimum", "energy_eV": -1.24, "lengths_Å": {"In57–F81": 2.14, "P69–H84": 1.42, "F81–H82": 1.25, "F83–H84": 3.22}, "stiff_vibrations_per_cm": [1941, 2388, 2402], "bonded_neighbours_Å": {"In57": "F81 2.14, P70 2.55, P49 2.55, P54 2.56", "P69": "H84 1.42, H79 1.42, P66 2.20, In64 2.94", "F81": "H82 1.25, In57 2.14", "H82": "F83 1.05, F81 1.25", "F83": "H82 1.05, In64 2.34", "H84": "P69 1.42"}, "loewdin_charges_e": {"In57": 0.56, "P69": 0.23, "F81": -0.52, "H82": 0.45, "F83": -0.47, "H84": 0.06, "mean of all atoms": 0.03}, "gap_eV": {"r²SCAN+rVV10": 1.34, "HSE06-D3(BJ)": 1.76}, "dipole_e_Å": -0.07, "other_bonds_since_the_reactants": "In64–F83 formed, and In57–P69 parted"}, {"state": "saddle 3", "is": "a saddle", "energy_eV": -1.2, "lengths_Å": {"In57–F81": 2.12, "F83–H82": 0.99, "P69–H84": 1.41, "F81–H82": 1.38, "F83–H84": 3.24}, "angles_deg": {"H82–F81–In57": 165, "F81–H82–F83": 161, "H84–F83–H82": 54, "F83–H84–P69": 78}, "imaginary_wavenumber_per_cm": 38, "stiff_vibrations_per_cm": [2389, 2407, 2749], "bonded_neighbours_Å": {"In57": "F81 2.12, P54 2.54, P49 2.54, P70 2.55", "P69": "H84 1.41, H79 1.42, P66 2.20, In64 2.89", "F81": "In57 2.12", "H82": "F83 0.99", "F83": "H82 0.99, In64 2.52", "H84": "P69 1.41"}, "loewdin_charges_e": {"In57": 0.56, "P69": 0.27, "F81": -0.54, "H82": 0.46, "F83": -0.46, "H84": 0.05, "mean of all atoms": 0.03}, "gap_eV": {"r²SCAN+rVV10": 1.35, "HSE06-D3(BJ)": 1.76}, "dipole_e_Å": -0.02, "other_bonds_since_the_reactants": "In64–F83 formed, and In57–P69 parted"}, {"state": "the path's end", "is": "a minimum", "energy_eV": -1.21, "lengths_Å": {"In57–F81": 2.16, "F83–H82": 0.96, "P69–H84": 1.42, "F81–H82": 1.48, "F83–H84": 3.34}, "stiff_vibrations_per_cm": [2384, 2399, 3168], "bonded_neighbours_Å": {"In57": "F81 2.16, P54 2.52, P49 2.54, P70 2.56", "P69": "H79 1.42, H84 1.42, P66 2.21, In64 2.92", "F81": "In57 2.16, In64 2.53", "H82": "F83 0.96", "F83": "H82 0.96", "H84": "P69 1.42"}, "loewdin_charges_e": {"In57": 0.54, "P69": 0.26, "F81": -0.53, "H82": 0.46, "F83": -0.46, "H84": 0.05, "mean of all atoms": 0.03}, "gap_eV": {"r²SCAN+rVV10": 1.34, "HSE06-D3(BJ)": 1.76}, "dipole_e_Å": -0.02, "other_bonds_since_the_reactants": "In64–F81 formed, and In57–P69 parted"}, {"state": "the surface after the step", "is": "a minimum", "lengths_Å": {"In57–F81": 2.16, "P69–H84": 1.42}, "stiff_vibrations_per_cm": [2372, 2388], "bonded_neighbours_Å": {"In57": "F81 2.16, P54 2.52, P49 2.55, P70 2.58", "P69": "H79 1.42, H84 1.42, P66 2.21, In64 3.01", "F81": "In57 2.16, In64 2.23", "H84": "P69 1.42"}, "loewdin_charges_e": {"In57": 0.56, "P69": 0.23, "F81": -0.53, "H84": 0.04, "mean of all atoms": 0.03}, "gap_eV": {"r²SCAN+rVV10": 1.34, "HSE06-D3(BJ)": 1.76}, "band_edges_from_the_vacuum_eV": {"r²SCAN+rVV10": {"highest_filled": -4.94, "lowest_empty": -3.6}, "HSE06-D3(BJ)": {"highest_filled": -5.18, "lowest_empty": -3.42}}, "dipole_e_Å": 0.08, "other_bonds_since_the_reactants": "In64–F81 formed, and In57–P69 parted"}, {"state": "the leaving gas", "is": "a molecule of HF", "lengths_Å": {"F83–H82": 0.92}, "stiff_vibrations_per_cm": [4091], "bonded_neighbours_Å": {"H82": "F83 0.92", "F83": "H82 0.92"}, "loewdin_charges_e": {"H82": 0.53, "F83": -0.46, "mean of all atoms": 0.04}, "homo_lumo_gap_eV": {"r²SCAN+rVV10": 9.74, "HSE06-D3(BJ)": 10.74}}]}, "structures": {"about": "Positions in Å of the reacting groups and the atoms that hold them, with the vacuum along +z. The minima and saddles are r²SCAN+rVV10's. The slab is periodic in its plane, so two bonded atoms may be printed a cell apart.", "the path's start": "P49 7.36 4.40 16.10; P54 4.42 7.35 15.62; In57 5.82 6.07 17.33; In64 2.69 3.01 17.38; P66 2.12 6.73 18.90; P69 3.67 5.17 18.54; P70 6.72 8.00 18.77; H79 4.04 4.86 19.87; F81 7.29 4.47 19.47; H82 7.29 5.09 20.20; F83 7.20 6.31 21.16; H84 7.00 7.02 20.51", "saddle 1": "P49 7.45 4.38 16.04; P54 4.40 7.27 15.69; In57 6.17 6.25 17.19; In64 2.67 3.11 17.41; P66 1.89 6.87 18.98; P69 3.32 5.17 18.93; P70 6.73 8.05 18.88; H79 2.95 4.57 20.16; F81 8.57 5.40 19.32; H82 7.67 5.19 19.52; F83 6.11 4.73 19.26; H84 5.10 5.08 19.27", "saddle 2": "P49 7.42 4.41 16.07; P54 4.36 7.27 15.80; In57 6.06 6.15 17.36; In64 2.66 2.83 17.21; P66 1.33 7.56 19.04; P69 2.97 6.37 19.99; P70 6.74 8.03 18.93; H79 2.26 5.15 20.21; F81 6.03 4.57 19.12; H82 5.12 4.27 18.80; F83 4.03 4.22 18.05; H84 2.73 6.83 21.31", "saddle 3": "P49 7.50 4.38 15.98; P54 4.38 7.27 15.71; In57 6.10 6.13 17.19; In64 2.69 3.04 17.58; P66 1.48 7.19 19.00; P69 2.60 5.33 19.35; P70 6.71 7.94 18.88; H79 1.92 4.87 20.50; F81 5.17 4.49 18.18; H82 4.89 3.40 18.97; F83 4.42 2.62 19.37; H84 3.79 5.74 20.00", "the path's end": "P49 7.49 4.37 16.00; P54 4.36 7.31 15.68; In57 6.03 6.10 17.14; In64 2.74 3.11 17.55; P66 1.46 7.22 19.01; P69 2.56 5.35 19.41; P70 6.68 7.90 18.86; H79 1.90 4.95 20.60; F81 4.86 4.45 17.87; H82 4.98 3.39 18.90; F83 4.70 2.63 19.43; H84 3.76 5.77 20.03"}, "run_times": ["search for the step's paths with the learned potential PET-MAD and D3(BJ) (84 atoms): 3,764 s on 16 vCPUs (AMD EPYC).", "starts for a second search with the learned potential PET-MAD and D3(BJ) (84 atoms): 196 s on 8 vCPUs (AMD EPYC).", "searches for saddles and their ends with a learned potential, and not DFT (84 atoms): 47 s on one shared H100.", "single points on a second search's paths with the learned potential PET-MAD and D3(BJ) (84 atoms): 28 s on 4 vCPUs (AMD EPYC).", "r²SCAN+rVV10 relaxation, with the learned potential PET-MAD choosing the steps, 6 runs (80 to 84 atoms): 49 to 117 s each on 16 vCPUs (AMD EPYC, Intel Xeon, Intel Xeon 6975P-C).", "r²SCAN+rVV10 single point, with a search for lower electronic states, 15 runs (80 to 84 atoms): 142 to 387 s each on 16 vCPUs (AMD EPYC, Intel Xeon).", "r²SCAN+rVV10 relaxation of a molecule in the DFT code, with the learned potential PET-MAD choosing the steps, 2 runs (2 atoms): 11 to 15 s each on 8 vCPUs (AMD EPYC).", "r²SCAN+rVV10 single point of a molecule in the DFT code, with a search for lower electronic states, 2 runs (2 atoms): 13 to 17 s each on 8 vCPUs (AMD EPYC).", "r²SCAN+rVV10 search for saddles and their ends in the DFT code, with the learned potential PET-MAD choosing the steps (84 atoms): 4,245 s on 16 vCPUs (Intel Xeon 6975P-C).", "search for the lowest product with the learned potential PET-MAD and D3(BJ), 2 runs (82 to 84 atoms): 124 to 179 s each on 16 vCPUs (Intel Xeon).", "first guesses at the step's saddles with the learned potential PET-MAD and D3(BJ) (82 atoms): 205 s on 16 vCPUs (AMD EPYC).", "relaxations with a learned potential, and not DFT (82 atoms): 42 s on one shared H100.", "checks of the proposed structures with the learned potential PET-MAD and D3(BJ) (82 atoms): 12 s on 8 vCPUs (Intel Xeon).", "rev-vdW-DF2 single point of a molecule in the DFT code, with a search for lower electronic states, 2 runs (2 atoms): 9 to 13 s each on 8 vCPUs (AMD EPYC).", "RPBE single point of a molecule in the DFT code, with a search for lower electronic states, 2 runs (2 atoms): 6 to 16 s each on 8 vCPUs (AMD EPYC).", "HSE06-D3(BJ) single point of a molecule in the DFT code, with a search for lower electronic states, 2 runs (2 atoms): 12 to 14 s each on 8 vCPUs (AMD EPYC).", "ωB97M-V single point of a molecule in the DFT code, with a search for lower electronic states, 2 runs (2 atoms): 30 to 48 s each on 8 vCPUs (AMD EPYC).", "rev-vdW-DF2 single point, with a search for lower electronic states (80 atoms): 245 s on 16 vCPUs (Intel Xeon).", "RPBE single point, with a search for lower electronic states (80 atoms): 96 s on 16 vCPUs (Intel Xeon).", "HSE06-D3(BJ) single point, with a search for lower electronic states (80 atoms): 1,014 s on 16 vCPUs (AMD EPYC).", "ωB97M-V single point, with a search for lower electronic states (80 atoms): 4,513 s on 16 vCPUs (Intel Xeon).", "rev-vdW-DF2 single points on 8 structures in the DFT code, with a search for lower electronic states (84 atoms): 1,122 s on 16 vCPUs (AMD EPYC).", "RPBE single points on 8 structures in the DFT code, with a search for lower electronic states (84 atoms): 791 s on 16 vCPUs (AMD EPYC).", "HSE06-D3(BJ) single points on 8 structures in the DFT code, with a search for lower electronic states (84 atoms): 186 s on one H100.", "ωB97M-V single points on 8 structures in the DFT code, with a search for lower electronic states (84 atoms): 596 s on one H100.", "r²SCAN+rVV10 force constants by finite differences in the DFT code, 9 runs (80 to 84 atoms): 570 to 4,012 s each on 16 vCPUs (AMD EPYC, Intel Xeon).", "r²SCAN+rVV10 force constants by finite differences in the DFT code, 2 runs (2 atoms): 25 to 41 s each on 8 vCPUs (AMD EPYC)."]}